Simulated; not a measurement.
{"formula": "CaRu2B6", "space_group": "Immm", "property": "orbital make-up of the electronic states", "method": {"name": "r²SCAN, with Löwdin's projections of the states", "program": "our DFT code", "known_error": "In our tests on 61 crystals, our DFT code and VASP agreed within 0.05 eV on a centre and 1 point on a share nine times in ten, but another choice of orbitals often changes a share by 10 to 60% of itself, and typically moves a centre by 0.1 eV, or by 0.3 for an early metal's d and 0.7 for a metal's p."}, "notes": ["Our DFT code projects the states on free atoms' orbitals, made orthogonal by Löwdin's method, and our own script averages over energy, so counts and shares are approximate.", "A shell's centre is the mean energy of the middle 80% of its filled states, over all its element's atoms, and its marks are the means around their 10% and 90% points. Its count includes its share of the bonds, so a formally empty shell has one too.", "Energies are from the Fermi level, and states are counted down to −12 eV, or −17 for B 2p. A shell may have gaps between its marks, so its centre is a mean and needn't be a level. Weight in a distant band can pull a mark far out, and the centre too.", "Densities of states are of both spins, and are converged to about 5%, except beside narrow peaks and in dips. Those at the Fermi level are averaged over about 0.1 eV, so beside a steep edge they take in its tail.", "The rest of the states lies in shells that aren't named, such as most elements' outer s, or in no orbital, as between the atoms. Most metals' empty p shells aren't projected on, so their neighbours' counts and shares take in part of that weight.", "The empty d shell of Ca is projected on for the shares, and not for the counts.", "The d shell of Ca is wide enough to take in part of the neighbours' states, so its weight at the Fermi level can be too high."], "structure": {"cell": {"a": 3.177, "b": 6.673, "c": 8.415}, "sites": [["Ca", "2a", 0, 0, 0], ["Ru", "4j", 0.5, 0, 0.3365], ["B", "4h", 0, 0.1445, 0.5], ["B", "8l", 0, 0.2404, 0.3091]], "relaxed_in": "r²SCAN", "starting_structure": "a calculated one from the Alexandria database"}, "values": {"filled_shells": {"Ru 4d": {"electrons_per_atom": 7.1, "centre_eV": -3.78, "lower_mark_eV": -7.8, "upper_mark_eV": -0.7}, "B 2p": {"electrons_per_atom": 2.5, "centre_eV": -5.06, "lower_mark_eV": -9.8, "upper_mark_eV": -1.3}}, "states_at_the_fermi_level_per_eV_per_atom": 0.38, "mean_states_per_eV_per_atom_in_ranges_from_the_fermi_level": {"−1.5 to 0 eV": 0.37, "−0.3 to 0 eV": 0.39, "0 to 0.3 eV": 0.34, "0 to 1.5 eV": 0.26}, "shares_at_the_fermi_level_percent": {"Ru 4d": 56, "B 2p": 34, "Ca 3d": 4, "the rest": 7}, "states_at_the_fermi_level_per_eV_per_atom_of_its_element": {"Ca 3d": 0.12, "Ru 4d": 0.96, "B 2p": 0.19}}, "ground_state": {"method": "r²SCAN", "program": "our DFT code", "energy_above_hull_meV_per_atom": 100, "magnetic_order": "none"}, "notes_on_the_results": {"notes": ["Within 1.5 eV of the Fermi level the density of states, per eV and atom and averaged over about 0.1 eV, is highest (0.44) at −0.30 eV. Within 1.5 eV of the Fermi level it is lowest (0.19) at +1.25 eV."]}, "run_times": {"this_property": ["Our DFT code, r²SCAN single point with density of states, 2 runs (9 atoms, 12×12×12 k-mesh, 23×23×23 k-mesh for the density of states): 41 to 59 s each on 16 vCPUs (Intel Xeon).", "Of these, the runs added for the analysis of the shells (methods run: r²SCAN) used 16 vCPU-minutes.", "Of these, the runs added for the analysis of the Fermi level (methods run: r²SCAN) used 11 vCPU-minutes.", "A calculation may also rest on runs that weren't added for it."]}}